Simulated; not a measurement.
{"series": "Permittivity and gap: rutile TiO₂ with 1 M for Ti and 1 Ta for Ti in 16 formula units, in the lowest arrangement found, stress-free", "what_changes": "M", "about": "These values are gathered from the members' own records, and the series may have further members that aren't given here. A pair of members is compared in the methods that have both. The methods disagree on it if two put it in opposite orders, each by more than any stated margin, and it's otherwise too close to tell if one is within that margin. Signs are counted likewise. A percentage is null where the mean size is within the margin. Agreement between methods doesn't show that they're right.", "quantities": [{"quantity": "1000 over the mean static permittivity"}, {"quantity": "the permittivity between fields of ±1 MV/cm along the most polarisable axis", "methods_and_checks": ["DFT in VASP at 0 K, in small ordered cells, from structures that the learned potential PET-MAD proposed. Each functional has its own relaxations. Of the checks against measurements that bear on such cells, r²SCAN+rVV10 passed none and missed 1, as the members' records say. A doped cell is one arrangement in one shape of cell, either of which can decide the sign of a change."], "agreement": {"margin": 8.7, "all methods": {"on_each_pair's_order": {"agree": 44, "disagree": 10, "too_close_to_tell": 24}}}}, {"quantity": "the gap, in eV", "methods_and_checks": ["DFT in VASP at 0 K, in small ordered cells, from structures that the learned potential PET-MAD proposed. Each functional has its own relaxations, but for the hybrids and any G₀W₀, which are on the r²SCAN+rVV10 structures. Of the checks against measurements that bear on such cells, HSE06 passed 1 and missed none, as the members' records say. A doped cell is one arrangement in one shape of cell, either of which can decide the sign of a change."], "agreement": {"margin": 0.02, "all methods": {"on_each_pair's_order": {"agree": 33, "disagree": 13, "too_close_to_tell": 32}}}}]}